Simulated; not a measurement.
{"formula": "YFeC", "space_group": "Imma", "property": "relaxed structure and formation energy", "method": {"name": "r²SCAN", "program": "dft", "known_error": "On magnetic metals in our tests, it missed measured formation enthalpies by 0.08 eV per atom and volumes by 2% on average. Its competing phases and elements may have used any of our builds. Put on one zero, their energies agreed within 0.13 meV per atom in nine of ten, but about one magnetic run in fifty ended in another state."}, "notes": ["A learned potential took the relaxation's first steps, and DFT finished it. No distortion of lower symmetry was looked for, except any that an order of spins or orbitals brings, so the crystal may be unstable against one.", "The hull is built from a list of measured and predicted phases of these elements, in the same method. Most of those were relaxed by a learned potential and then loosely by DFT, which in a few left the potential's cell as it was.", "In our tests the cohesive energies of 22 transition metals missed by 0.4 eV per atom on average, and a compound carries its elements' errors in proportion.", "The formation energy is relative to hcp Y (ferromagnetic in r²SCAN, unlike the real metal; the moments lower that metal by about 40 meV per Y atom), ferromagnetic bcc Fe and graphite.", "r²SCAN puts the magnetic metals Cr, Fe and Co too low in energy beside many of their compounds, so one that has been made can seem unstable, most of all where that element is among its competing phases. In our tests, the formation energies of CoSb, Co₂P, Zr₂Co, HfCo₂, FeGe, FeSi and Cr₃Si lay about 0.1 to 0.2 eV per atom above measured ones, but those of Pt's alloys with Cr or Fe (CrPt₃, FePt, FePt₃ and Fe₃Pt) lay about as far below.", "r²SCAN can give a metal moments that are too large, or that the real one lacks, and can choose the wrong order."], "caution": "Some of these results are doubtful; see the notes after them.", "structure": {"cell": {"a": 3.759, "b": 5.005, "c": 10.114}, "sites": [["Y", "4e", 0, 0.25, 0.1033], ["Fe", "4e", 0, 0.25, 0.6706], ["C", "4e", 0, 0.25, 0.8589]], "relaxed_in": "r²SCAN", "before_relaxation": {"source": "a calculated one from the Alexandria database", "space_group": "Imma", "cell": {"a": 3.651, "b": 4.939, "c": 10.255}, "sites": [["Y", "4e", 0, 0.25, 0.1031], ["Fe", "4e", 0, 0.25, 0.6719], ["C", "4e", 0, 0.25, 0.8578]]}}, "values": {"formation_energy_eV_per_atom": -0.185, "energy_above_hull_meV_per_atom": 124, "cohesive_energy_eV_per_atom": 5.65, "band_gap_eV": 0.0, "states_at_fermi_level_per_eV_per_atom": 0.19, "unenhanced_sommerfeld_coefficient_mJ_per_K2_per_mol_of_atoms": 0.45, "density_g_per_cm3": 5.47, "volume_Å3_per_atom": 15.86, "magnetic_order": "antiferromagnetic", "kind_of_order_is_decided_in_this_method": true, "net_moment_μB_per_formula_unit": 0.0, "dimensions_of_bonding": 3, "is_polar": false, "nearest_neighbours_Å": {"Fe–C": 1.9, "Y–C": 2.47}, "neighbours": {"Y": "3 C (1 at 2.47 and 2 at 2.53 Å), 8 Fe (4 at 3.20, 2 at 3.35 and 2 at 3.39 Å) and 4 Y (2 at 3.26 and 2 at 3.51 Å)", "Fe": "3 C at 1.90 Å, 2 Fe at 2.47 Å and 4 Y at 3.20 Å", "C": "3 Fe at 1.90 Å and 3 Y (1 at 2.47 and 2 at 2.53 Å) [CFe₃Y₃ octahedron, angles 81 to 99°]"}, "lowest_mixture_of_other_formulas": [{"formula": "Y12Fe5C15", "space_group": "P-62m", "share_of_atoms": 0.593, "formation_energy_eV_per_atom": -0.403, "structure_is_from": "Alexandria"}, {"formula": "Fe", "share_of_atoms": 0.241}, {"formula": "Y2C", "space_group": "R-3m", "share_of_atoms": 0.167, "formation_energy_eV_per_atom": -0.418, "structure_is_from": "the Materials Project"}], "energy_above_that_mixture_meV_per_atom": 124}, "notes_on_the_results": {"notes": ["The states at the Fermi level are averaged over about 0.1 eV. Its bands overlap so little that this average may be what gives it most of them, so they and the Sommerfeld coefficient are only rough.", "Through its 3 C, Y shares edges with 2 Y, and corners with 2 Y (Y–C–Y 163°) and 9 Fe. Through its 3 C, Fe shares edges with 2 Fe, and corners with 9 Y and 2 Fe (Fe–C–Fe 162°).", "Another structure of this formula, one built by analogy with a form of YCoC, in space group P4_2/mmc, lies 92 meV per atom below the crystal. That structure has a formation energy of −0.277 eV per atom and 16.0 Å³ per atom, and is listed with 6 atoms in its primitive cell. On its own mesh of k-points, that structure's gap is zero in r²SCAN.", "The relaxed crystal is itself among the listed phases, one from Alexandria.", "It has no gap, as the valence and conduction bands overlap, by at least 0.15 eV."]}, "run_times": {"relaxation_and_ground_state": ["The learned potential PET-OMat, first guess at the structure, which DFT may not use (6 atoms): 12 s on 4 vCPUs (AMD EPYC).", "r²SCAN single point, 17 runs (6 atoms): from 8 s (480 k-points, light settings) to 46 s (960 k-points, spin-polarised) on 4 vCPUs (AMD EPYC), summing to 5.5 min.", "r²SCAN single point, 21 runs (spin-polarised): from 9 s (12 atoms, 288 k-points, light settings) to 49 s (24 atoms, 256 k-points) on 16 vCPUs (AMD EPYC), summing to 6.9 min.", "r²SCAN relaxation, 8 runs (spin-polarised): from 11 s (6 atoms, 360 k-points, 6 steps) to 44 s (24 atoms, 108 k-points, 7 steps) on 16 vCPUs (AMD EPYC), summing to 2.8 min.", "r²SCAN single point with band energies, 4 runs (6 atoms, 960 k-points, spin-polarised): from 13 s (bands at 408 k-points) to 36 s (bands at 1,175 k-points) on 16 vCPUs (AMD EPYC), summing to 81 s.", "Together these used 3.3 vCPU-hours."]}}